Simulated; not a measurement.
{"material": "amorphous Ge₂₆Se₆₁S₁₃", "family": "infrared chalcogenide glasses", "design": {"base": "Se", "second": "Ge", "second_percent": 26, "third": "S", "third_percent": 13, "fourth": null, "fourth_percent": 0}, "nominal_atomic_percent": {"Ge": 26.0, "S": 13.0, "Se": 61.0}, "method": "A learned potential (a NEP) cooled 6 melts of about 100 atoms (starting temperature 1200 K) at 0.7 K/ps, under 0.3 GPa, and another, PET-MAD, annealed them. r²SCAN+rVV10 then relaxed each glass's atoms and volume at 0 K. The melts were cooled under a load, which was chosen to bring six trial glasses near their measured densities. So fast a quench leaves more disorder than a real glass has, and the composition may really crystallise or unmix. VASP then calculated the cells in r²SCAN+rVV10 at one k-point, without spin. A cell counts as relaxed if no force is over 0.15 eV/Å. A learned potential proposes how the ions follow a strain or a field, and directions in which it slides are pinned. That can leave one cell's modulus a fifth too high. The moduli are Voigt's averages, an upper bound. Neighbours are counted within 0.4 Å of the sum of their covalent radii but not across four-membered rings, and their means are over the atoms. The mean bond length averages each kind of bond's median. The formation energy is from the elements' crystals and molecules, whose runs had their own cutoff and k-meshes, with no correction. The electrons' responses are plain r²SCAN's. The spectrum is of independent electrons on a finer mesh, with the empty bands raised by HSE06's shift. Tauc's line is fitted where α is 100,000 to 400,000 per cm. The index is at 1550 nm, from that spectrum alone. The index leaves out the defects' absorption, below the Tauc gap or under 0.25 eV in r²SCAN. A nearly gapless cell's index can be a fifth from the others'.", "check_against_measurements": {"summary": "Against measurements on chalcogenide films and glasses, this method's mean error, and its root-mean-square error in a change, were: density 3% low and 4% (32 cases, and 1 with no value); Young's modulus 14% low and 20% (32 cases); index 7% high and 11% (18 cases); dielectric constant κ 4% high and 24% (8 cases, and 2 with no value); Tauc gap 22% low and 29% (27 cases). Over amorphous materials of all sorts, they were 1% high and 2% for 50 bond lengths, and 1% high and 13% for 53 coordination numbers. Between like materials the Tauc gap did no better than predicting no change. There were too few cases to judge dielectric constant κ. No formation energy or thermal conductivity was compared.", "properties": {"density": {"bar": "met", "least_change_taken_as_resolved": "10%"}, "Young's modulus": {"bar": "missed, with an error in a change of 20%, against a bar of 13% and 44% for predicting no change", "least_change_taken_as_resolved": "22%"}, "refractive index": {"bar": "missed, with an error in a change of 11%, against a bar of 3.5% and 22% for predicting no change", "least_change_taken_as_resolved": "13%"}, "mean bond length": {"bar": "missed, with an error in a change of 2.7% among films, against a bar of 2% and 22% for predicting no change", "least_change_taken_as_resolved": "4%"}, "mean coordination number": {"bar": "missed, with an error in a change of 13% (15% among films), against a bar of 10% and 69% for predicting no change", "least_change_taken_as_resolved": "17%"}}, "failed": {"Tauc gap, between like materials": "an error in a change of 29%, against a bar of 9% and 24% for predicting no change"}}, "remarks": ["Tauc's line is fitted to the cells' mean r²SCAN spectrum of independent electrons, raised by that much, where α is 100,000 to 400,000 cm⁻¹."], "density_g_per_cm3": {"mean": 3.89, "standard_error": 0.029, "cells": 6}, "youngs_modulus_gpa": {"mean": 13.78, "standard_error": 0.713, "cells": 6}, "refractive_index": {"mean": 2.377, "standard_error": 0.032, "cells": 4}, "static_dielectric_constant": {"mean": 7.664, "standard_error": 0.539, "cells": 4}, "tauc_gap_ev": {"mean": 1.882, "standard_error": 0.106, "cells": 4}, "mean_coordination": {"mean": 2.523, "standard_error": 0.006, "cells": 6}, "mean_bond_length_angstrom": {"mean": 2.347, "standard_error": 0.001, "cells": 6}, "formation_energy_ev_per_atom": {"mean": -0.162, "standard_error": 0.004, "cells": 6}, "reuss_lower_bound_on_youngs_modulus_gpa": 11.081, "neighbours": {"Ge": {"S": {"number": 0.885, "median_distance_angstrom": 2.241}, "Se": {"number": 3.103, "median_distance_angstrom": 2.381}}, "S": {"Ge": {"number": 1.769, "median_distance_angstrom": 2.241}, "S": {"number": 0.026, "median_distance_angstrom": 2.04}, "Se": {"number": 0.192, "median_distance_angstrom": 2.206}}, "Se": {"Ge": {"number": 1.322, "median_distance_angstrom": 2.381}, "S": {"number": 0.041, "median_distance_angstrom": 2.206}, "Se": {"number": 0.65, "median_distance_angstrom": 2.353}}}, "spectrum": {"note": "Near and below the gap it includes the defect states that so fast a quench leaves.", "photon_energy_ev": [0.9, 1.4, 1.9, 2.4, 2.9, 3.4, 3.9, 4.4, 4.9], "epsilon_2": [0.005, 0.165, 0.359, 1.085, 2.9, 4.604, 5.432, 4.967, 5.038]}, "notes_on_the_results": {"remarks": ["HSE06's highest filled and lowest empty levels at Γ, which may be a defect's, lie 2.10, 2.24, 1.05, 2.21 eV apart in the cells. It puts the six levels on each side of the gap 0.63 eV further apart, on average, than r²SCAN does.", "The cells' own indices are 2.388, 2.330, 2.460, 2.325, and those cells' mean density is 3.866 g/cm³."]}, "run_times": ["melt and quench on a learned NEP in LAMMPS, and an anneal on PET-MAD-S 1.6, 6 runs (100 atoms): 1,154 to 1,224 s each on 4 vCPUs (AMD EPYC).", "r²SCAN+rVV10 relaxation in VASP, 6 runs (100 atoms): 431 to 2,283 s each on 16 vCPUs (AMD EPYC, Intel Xeon).", "r²SCAN response to a field in VASP, 4 runs (100 atoms): 1,379 to 2,223 s each on 16 vCPUs (AMD EPYC, Intel Xeon).", "r²SCAN+rVV10 force constants in VASP, 4 runs (100 atoms): 572 to 1,560 s each on 16 vCPUs (AMD EPYC, Intel Xeon).", "r²SCAN+rVV10 elastic constants in VASP, 6 runs (100 atoms): 1,195 to 1,951 s each on 16 vCPUs (AMD EPYC, Intel Xeon).", "HSE06 levels in VASP, 4 runs (100 atoms): 165 to 225 s each on 16 vCPUs (AMD EPYC, Intel Xeon).", "r²SCAN optical spectrum in VASP, 4 runs (100 atoms): 476 to 924 s each on 16 vCPUs (AMD EPYC, Intel Xeon)."]}